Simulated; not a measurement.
{"material": "Al(111) on SrO-ended SrTiO₃(001) (cubic perovskite structure)", "family": "metal films on ceramics with which they would react", "design": {"metal": "Al(111)", "substrate": "SrTiO3(001):SrO"}, "interface": "Al(111) on SrO-ended SrTiO₃(001) (cubic perovskite structure)", "metal_structure": "fcc", "model": "A clean film on a clean face, at 0 K. It is strained to a common cell with at least six of its atoms to a layer, and never to a smaller one or a multiple of that, even where the two lattices match, so it usually meets the face at many different sites. The work of adhesion is the work to part them, or twice the metal's surface energy if that is less. The contact angle follows from it by the Young–Dupré equation.", "method": "r²SCAN+rVV10 with PAW at 450 eV, in the DFT code. The learned potential PET-MAD searched for the face's reconstruction and the film's placing, and DFT relaxed the lowest that it found, with the ceramic's lower half held and the film's outer layers rigid. There is no dipole correction. Each material's crystal and surface energy, and an insulator's band edges, were calculated once beforehand, and aren't among this design's timed runs.", "check_against_measurements": {"summary": "This method failed its check. On 45 pairs that would react, changes in the work of adhesion were 1.3 J/m² from those of liquid drops, mostly read at second hand, where 0.45 was allowed and predicting none gives 0.94. Under half of the large changes had the right sign. The drops' works were divided by 0.78, for temperature. A real drop lies on the products of its reaction, while this film lies on the unreacted crystal. The angle was not scored, and the height and any barrier are unchecked.", "properties": {}}, "known_limit": "The work to part is the strained film's, while the metal's surface energy is the unstrained one. The contact angle, the cap on the work of adhesion and any interface energy therefore mix the two, and may be biased where the strain changes the film's area by over 5%, as it does in this cell. The size of that bias wasn't calculated.", "warnings": ["A barrier below about 1 eV may be no barrier at all, since r²SCAN's Fermi level stops near its own conduction edge, which lies up to 0.8 eV below HSE06's.", "There is no Hubbard U, and no spin unless the metal is a magnet, so electrons that pass to the oxide's cations are poorly described."], "caution": "Some of these results are doubtful; see the notes after them.", "work_of_adhesion_J_per_m2": 1.16, "work_to_part_J_per_m2": 1.16, "work_to_part_before_sides_relax_J_per_m2": 2.52, "work_to_part_by_PET_MAD_J_per_m2": 1.13, "given_back_as_sides_relax_J_per_m2": {"film": 0.77, "ceramic": 0.59}, "contact_angle_degrees": 83, "metal_surface_energy_J_per_m2": 1.03, "ceramic_surface_energy_mean_of_both_faces_J_per_m2": 1.43, "first_layer_above_highest_ceramic_atom_angstrom": 2.43, "first_layer_to_nearest_ceramic_atom": {"Al–Sr": {"least_angstrom": 3.22, "mean_angstrom": 3.39, "film_atoms": 12, "film_atoms_near_the_least": 10, "near_means_within_angstrom": 0.35}, "Al–O": {"least_angstrom": 1.79, "mean_angstrom": 2.92, "film_atoms": 12, "film_atoms_near_the_least": 5, "near_means_within_angstrom": 0.35}, "Al–Ti": {"least_angstrom": 3.92, "mean_angstrom": 4.86, "film_atoms": 12, "film_atoms_near_the_least": 5, "near_means_within_angstrom": 0.35}}, "in_the_top_angstrom_of_a_cell_of_the_bare_face": "1 O and 1 Sr", "area_angstrom2": 75.9, "film_principal_strains": [-0.0231, -0.06], "angle_as_laid_between_film_shortest_in_plane_bond_and_face_shortest_repeat_degrees": 14.0, "k_mesh": [5, 2, 1], "electron_barrier_with_HSE06_edges_eV": 0.06, "ceramic_HSE06_gap_on_its_mesh_eV": 3.36, "barrier_range_over_the_middle_atoms_eV": 0.71, "barrier_definition": "The bulk's HSE06 conduction edge, lined up on the electrostatic potential at the slab's middle atoms, less the slab's r²SCAN+rVV10 Fermi level. The range is the span of those atoms' line-ups. That span is between single sites of a thin, relaxed slab, and isn't the mean's error. In 173 test designs the innermost atoms alone moved the mean by at most about 0.25 eV.", "bulk_HSE06_and_r2SCAN_edges_seconds_on_16_CPUs": 19, "structure_relaxed_by_PET_MAD": {"cell_angstrom": [[3.897, 3.897, 0.0], [-11.691, 7.794, 0.0], [0.0, 0.0, 30.926]], "elements": ["Sr", "Sr", "Sr", "Sr", "Sr", "O", "O", "O", "O", "O", "Ti", "Ti", "Ti", "Ti", "Ti", "O", "O", "O", "O", "O", "O", "O", "O", "O", "O", "Sr", "Sr", "Sr", "Sr", "Sr", "O", "O", "O", "O", "O", "Ti", "Ti", "Ti", "Ti", "Ti", "O", "O", "O", "O", "O", "O", "O", "O", "O", "O", "Sr", "Sr", "Sr", "Sr", "Sr", "O", "O", "O", "O", "O", "Ti", "Ti", "Ti", "Ti", "Ti", "O", "O", "O", "O", "O", "O", "O", "O", "O", "O", "Al", "Al", "Al", "Al", "Al", "Al", "Al", "Al", "Al", "Al", "Al", "Al", "Al", "Al", "Al", "Al", "Al", "Al", "Al", "Al", "Al", "Al", "Al", "Al", "Al", "Al", "Al", "Al", "Al", "Al", "Al", "Al", "Al", "Al", "Al", "Al", "Al", "Al", "Al", "Al", "Al", "Al", "Al", "Al", "Al", "Al", "Al", "Al"], "positions_angstrom": [[-7.707, 7.77, 15.009], [-3.93, 3.981, 15.012], [-3.929, 7.772, 14.967], [-11.684, 7.743, 15.205], [-0.058, 3.905, 15.211], [-5.91, 5.778, 15.361], [-2.152, 2.076, 15.485], [-1.972, 6.004, 15.388], [-5.685, 9.727, 15.389], [2.086, 1.747, 15.483], [-5.859, 5.835, 13.224], [-1.963, 1.942, 13.352], [-1.934, 5.85, 13.264], [-5.842, 9.764, 13.262], [-9.751, 9.734, 13.352], [-7.788, 5.848, 13.264], [-0.007, 5.85, 13.345], [-3.9, 5.846, 13.318], [-7.783, 9.766, 13.392], [-0.007, 1.93, 13.536], [-5.844, 7.793, 13.317], [-1.93, 3.907, 13.395], [-5.847, 3.903, 13.266], [-9.736, 7.791, 13.344], [1.929, 3.892, 13.535], [-7.798, 7.802, 11.256], [-3.892, 3.894, 11.257], [-3.901, 7.791, 11.245], [-0.005, 0.001, 11.288], [-0.003, 3.895, 11.29], [-5.833, 5.858, 11.356], [-1.911, 1.917, 11.443], [-1.942, 5.819, 11.377], [-5.871, 9.75, 11.377], [1.917, 1.988, 11.443], [-5.846, 5.846, 9.406], [-1.949, 1.949, 9.406], [-1.949, 5.846, 9.406], [-5.846, 9.743, 9.406], [1.948, 1.949, 9.406], [-7.794, 5.846, 9.406], [0.0, 5.846, 9.406], [-3.897, 5.846, 9.406], [-7.794, 9.743, 9.406], [0.0, 1.949, 9.406], [-5.846, 7.794, 9.406], [-1.949, 3.897, 9.406], [-5.846, 3.897, 9.406], [-9.743, 7.794, 9.406], [1.948, 3.897, 9.406], [-7.781, 7.809, 7.338], [-3.884, 3.912, 7.338], [-3.884, 7.809, 7.338], [0.014, 0.015, 7.338], [0.014, 3.912, 7.338], [-5.857, 5.836, 7.431], [-1.96, 1.939, 7.431], [-1.96, 5.836, 7.431], [-5.857, 9.734, 7.431], [1.937, 1.939, 7.431], [-5.798, 5.894, 5.595], [-1.901, 1.997, 5.595], [-1.901, 5.894, 5.595], [-5.798, 9.791, 5.595], [1.996, 1.997, 5.595], [-7.84, 5.808, 5.501], [-0.046, 5.808, 5.501], [-3.943, 5.808, 5.501], [-7.84, 9.705, 5.501], [-0.046, 1.911, 5.501], [-5.888, 7.754, 5.5], [-1.991, 3.857, 5.5], [-1.991, 7.754, 5.5], [-9.785, 7.754, 5.5], [1.906, 3.857, 5.5], [-1.983, 6.331, 17.168], [-8.807, 16.006, 18.494], [-4.29, 7.435, 18.305], [0.04, 8.322, 18.335], [-10.235, 13.91, 17.263], [-7.373, 10.751, 18.484], [-3.315, 11.759, 18.336], [-2.197, 9.494, 17.159], [-9.973, 11.571, 18.482], [-5.558, 13.146, 17.264], [-5.357, 9.754, 17.17], [-7.911, 13.432, 18.487], [-1.292, 8.32, 20.708], [-12.299, 13.556, 20.75], [-3.864, 8.966, 20.615], [-3.211, 6.364, 20.651], [-10.369, 15.465, 20.706], [-7.075, 12.238, 20.788], [-6.442, 9.595, 20.73], [-1.928, 10.898, 20.666], [-9.68, 12.913, 20.795], [-9.034, 10.264, 20.753], [-4.525, 11.549, 20.726], [-7.726, 14.864, 20.769], [-0.804, 9.83, 23.123], [-0.154, 7.232, 23.123], [-3.402, 10.48, 23.123], [-2.752, 7.882, 23.123], [-2.103, 5.284, 23.123], [-6.65, 13.727, 23.123], [-6.0, 11.129, 23.123], [-5.35, 8.531, 23.123], [-9.248, 14.377, 23.123], [-8.598, 11.779, 23.123], [-7.949, 9.181, 23.123], [-11.196, 12.428, 23.123], [-1.67, 6.799, 25.426], [-8.815, 15.892, 25.426], [-4.268, 7.449, 25.426], [0.279, 8.748, 25.426], [-10.763, 13.944, 25.426], [-7.516, 10.696, 25.426], [-2.969, 11.995, 25.426], [-2.32, 9.397, 25.426], [-10.114, 11.346, 25.426], [-5.567, 12.645, 25.426], [-4.918, 10.047, 25.426], [-8.165, 13.294, 25.426]]}, "structure_relaxed_by_DFT": {"cell_angstrom": [[3.897, 3.897, 0.0], [-11.691, 7.794, 0.0], [0.0, 0.0, 30.926]], "elements": ["Sr", "Sr", "Sr", "Sr", "Sr", "O", "O", "O", "O", "O", "Ti", "Ti", "Ti", "Ti", "Ti", "O", "O", "O", "O", "O", "O", "O", "O", "O", "O", "Sr", "Sr", "Sr", "Sr", "Sr", "O", "O", "O", "O", "O", "Ti", "Ti", "Ti", "Ti", "Ti", "O", "O", "O", "O", "O", "O", "O", "O", "O", "O", "Sr", "Sr", "Sr", "Sr", "Sr", "O", "O", "O", "O", "O", "Ti", "Ti", "Ti", "Ti", "Ti", "O", "O", "O", "O", "O", "O", "O", "O", "O", "O", "Al", "Al", "Al", "Al", "Al", "Al", "Al", "Al", "Al", "Al", "Al", "Al", "Al", "Al", "Al", "Al", "Al", "Al", "Al", "Al", "Al", "Al", "Al", "Al", "Al", "Al", "Al", "Al", "Al", "Al", "Al", "Al", "Al", "Al", "Al", "Al", "Al", "Al", "Al", "Al", "Al", "Al", "Al", "Al", "Al", "Al", "Al", "Al"], "positions_angstrom": [[-7.72, 7.776, 14.978], [-3.934, 3.975, 14.98], [-3.933, 7.776, 14.947], [-11.689, 7.746, 15.156], [-0.058, 3.9, 15.165], [-5.936, 5.765, 15.359], [-2.168, 2.063, 15.446], [-1.967, 6.014, 15.376], [-5.681, 9.756, 15.378], [2.063, 1.746, 15.45], [-5.862, 5.836, 13.217], [-1.968, 1.943, 13.329], [-1.938, 5.852, 13.253], [-5.843, 9.766, 13.25], [-9.754, 9.734, 13.327], [-7.794, 5.848, 13.245], [-0.016, 5.85, 13.314], [-3.909, 5.849, 13.313], [-7.787, 9.765, 13.372], [-0.016, 1.929, 13.499], [-5.852, 7.794, 13.314], [-1.942, 3.909, 13.374], [-5.854, 3.905, 13.246], [-9.742, 7.791, 13.31], [1.919, 3.889, 13.496], [-7.799, 7.804, 11.257], [-3.891, 3.893, 11.258], [-3.902, 7.791, 11.247], [-0.006, 0.002, 11.287], [-0.003, 3.895, 11.289], [-5.833, 5.863, 11.345], [-1.917, 1.922, 11.419], [-1.954, 5.821, 11.363], [-5.874, 9.743, 11.362], [1.918, 1.986, 11.418], [-5.846, 5.846, 9.406], [-1.949, 1.949, 9.406], [-1.949, 5.846, 9.406], [-5.846, 9.743, 9.406], [1.948, 1.949, 9.406], [-7.794, 5.846, 9.406], [0.0, 5.846, 9.406], [-3.897, 5.846, 9.406], [-7.794, 9.743, 9.406], [0.0, 1.949, 9.406], [-5.846, 7.794, 9.406], [-1.949, 3.897, 9.406], [-5.846, 3.897, 9.406], [-9.743, 7.794, 9.406], [1.948, 3.897, 9.406], [-7.781, 7.809, 7.338], [-3.884, 3.912, 7.338], [-3.884, 7.809, 7.338], [0.014, 0.015, 7.338], [0.014, 3.912, 7.338], [-5.857, 5.836, 7.431], [-1.96, 1.939, 7.431], [-1.96, 5.836, 7.431], [-5.857, 9.734, 7.431], [1.937, 1.939, 7.431], [-5.798, 5.894, 5.595], [-1.901, 1.997, 5.595], [-1.901, 5.894, 5.595], [-5.798, 9.791, 5.595], [1.996, 1.997, 5.595], [-7.84, 5.808, 5.501], [-0.046, 5.808, 5.501], [-3.943, 5.808, 5.501], [-7.84, 9.705, 5.501], [-0.046, 1.911, 5.501], [-5.888, 7.754, 5.5], [-1.991, 3.857, 5.5], [-1.991, 7.754, 5.5], [-9.785, 7.754, 5.5], [1.906, 3.857, 5.5], [-1.979, 6.336, 17.154], [-8.858, 15.963, 18.455], [-4.297, 7.456, 18.273], [0.027, 8.299, 18.3], [-10.243, 13.892, 17.213], [-7.438, 10.735, 18.454], [-3.331, 11.782, 18.294], [-2.214, 9.487, 17.154], [-10.042, 11.554, 18.473], [-5.594, 13.155, 17.218], [-5.361, 9.791, 17.157], [-7.947, 13.396, 18.47], [-1.283, 8.324, 20.721], [-12.288, 13.556, 20.748], [-3.858, 8.964, 20.643], [-3.2, 6.369, 20.648], [-10.366, 15.472, 20.719], [-7.064, 12.22, 20.784], [-6.429, 9.588, 20.712], [-1.912, 10.895, 20.669], [-9.666, 12.916, 20.788], [-9.028, 10.257, 20.764], [-4.508, 11.545, 20.735], [-7.723, 14.857, 20.758], [-0.789, 9.827, 23.11], [-0.14, 7.229, 23.11], [-3.387, 10.477, 23.11], [-2.738, 7.879, 23.11], [-2.088, 5.281, 23.11], [-6.635, 13.724, 23.11], [-5.986, 11.126, 23.11], [-5.336, 8.528, 23.11], [-9.233, 14.374, 23.11], [-8.584, 11.776, 23.11], [-7.934, 9.178, 23.11], [-11.182, 12.426, 23.11], [-1.655, 6.796, 25.413], [-8.8, 15.89, 25.413], [-4.253, 7.446, 25.413], [0.293, 8.745, 25.413], [-10.748, 13.941, 25.413], [-7.501, 10.693, 25.413], [-2.954, 11.992, 25.413], [-2.305, 9.394, 25.413], [-10.099, 11.343, 25.413], [-5.552, 12.642, 25.413], [-4.903, 10.044, 25.413], [-8.15, 13.292, 25.413]]}, "notes_on_the_results": {"warnings": ["The first layer has been pulled out of shape. For 5 of its 12 Al, the nearest atom of the film's other layers is 3.70 to 3.80 Å away, against 2.77 Å as it was laid. Parting the film just behind that layer wasn't calculated.", "The ceramic's top, from which the height is taken, is at its highest O, and 0.21 Å above the bare face's. Of the atoms in its outer 1 Å, 5 of 5 O have risen by 0.12 to 0.21 Å and 2 of 5 Sr have risen by 0.12 to 0.13 Å. The rest have kept their heights within 0.1 Å.", "In every placing that PET-MAD tried, some atom left its layer, so this interface is not abrupt.", "By PET-MAD's energies of known phases, these two would react, by 0.21 eV an atom. This is their contact before any new phase has grown."]}, "run_times": ["search of a film's placings with PET-MAD (123 atoms): 144 s on 16 vCPUs (AMD EPYC).", "r²SCAN+rVV10 relaxation of a slab, 5 runs (48 to 123 atoms): 39 to 453 s each on 16 vCPUs (AMD EPYC, Intel Xeon).", "r²SCAN+rVV10 levels of a slab (123 atoms): 90 s on 16 vCPUs (Intel Xeon)."]}